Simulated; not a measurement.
{"formula": "NaCaBeCl5", "space_group": "C2/c", "property": "relaxed structure and formation energy", "method": {"name": "r²SCAN+rVV10", "program": "dft"}, "notes": ["A learned potential took the relaxation's first steps, and DFT finished it. No distortion of lower symmetry was looked for, except any that an order of spins or orbitals brings, so the crystal may be unstable against one.", "The hull is built from a list of measured and predicted phases of these elements, in the same method. Most of those were relaxed by a learned potential and then loosely by DFT, which in a few left the potential's cell as it was.", "A label such as Cl1 counts that element's sites, in the structure's order.", "The formation energy is relative to bcc Na, fcc Ca, hcp Be and Cl₂ molecules.", "Our list of phases has no other structure of this formula, so none was compared.", "The gap of a halide in r²SCAN+rVV10 is typically 25 to 35% too narrow, by our tests."], "values": {"formation_energy_eV_per_atom": -2.197, "energy_above_hull_meV_per_atom": 39, "cohesive_energy_eV_per_atom": 3.92, "band_gap_eV": 6.04, "gap_is_direct": true, "least_direct_gap_eV": 6.04, "density_g_per_cm3": 2.11, "volume_Å3_per_atom": 24.58, "magnetic_order": "none", "dimensions_of_bonding": 3, "is_polar": false, "nearest_neighbours_Å": {"Be–Cl": 2.03, "Ca–Cl": 2.63, "Na–Cl": 2.68}, "neighbours": {"Na": "5 Cl (1 at 2.68, 2 at 2.82 and 2 at 2.96 Å)", "Ca": "6 Cl (2 at 2.63, 2 at 2.73 and 2 at 2.78 Å) [CaCl₆ octahedron, angles 86 to 94°]", "Be": "4 Cl (2 at 2.03 and 2 at 2.05 Å) [BeCl₄ tetrahedron]", "Cl1": "2 Ca at 2.63 Å and 1 Na at 2.68 Å", "Cl2": "1 Be at 2.03 Å, 1 Ca at 2.73 Å and 1 Na at 2.96 Å", "Cl3": "1 Be at 2.05 Å, 1 Ca at 2.78 Å and 1 Na at 2.82 Å"}, "shortest_distances_of_other_pairs_Å": {"Na–Be": 3.51}, "lowest_mixture_of_other_formulas": [{"formula": "Na2BeCl4", "space_group": "Pnma", "share_of_atoms": 0.438, "formation_energy_eV_per_atom": -1.972, "structure_is_from": "the Materials Project"}, {"formula": "CaCl2", "space_group": "Pbca", "share_of_atoms": 0.375, "formation_energy_eV_per_atom": -2.808, "structure_is_by_analogy": true}, {"formula": "BeCl2", "space_group": "I4_1/acd", "share_of_atoms": 0.188, "formation_energy_eV_per_atom": -1.707, "structure_is_from": "the Materials Project"}], "energy_above_that_mixture_meV_per_atom": 39}, "structure": {"cell": {"a": 8.467, "b": 10.822, "c": 9.377, "beta": 113.74}, "sites": [["Na", "4e", 0, 0.3566, 0.25], ["Ca", "4a", 0, 0, 0], ["Be", "4e", 0, 0.6807, 0.25], ["Cl", "4e", 0, 0.1094, 0.25], ["Cl", "8f", 0.1343, 0.2131, 0.6594], ["Cl", "8f", 0.1589, 0.432, 0.9242]], "relaxed_in": "r²SCAN+rVV10", "before_relaxation": {"source": "a calculated one from the Alexandria database", "space_group": "C2/c", "cell": {"a": 8.713, "b": 10.898, "c": 9.665, "beta": 114.25}, "sites": [["Na", "4e", 0, 0.3543, 0.25], ["Ca", "4a", 0, 0, 0], ["Be", "4e", 0, 0.6778, 0.25], ["Cl", "4e", 0, 0.1068, 0.25], ["Cl", "8f", 0.1262, 0.2159, 0.6574], ["Cl", "8f", 0.161, 0.4354, 0.9164]]}}, "notes_on_the_results": {"notes": ["Through its 5 Cl, Na shares edges with 2 Ca and 1 Be, and corners with 2 Ca and 2 Be. Through its 6 Cl, Ca shares edges with 2 Na, and corners with 2 Na, 2 Ca (Ca–Cl–Ca 126°) and 4 Be. Through its 4 Cl, Be shares an edge with 1 Na, and corners with 2 Na and 4 Ca.", "The CaCl₂ in the mixture lies 10 meV per atom below a measured form, which is in space group Pnnm (COD 1011280).", "No moments survive from a start with parallel spins.", "The band gap is direct, at Γ."], "on_the_method": {"known_error": "On compounds with a large volume per atom in our tests, it missed measured formation enthalpies by 0.06 eV per atom and volumes by 1.7% on average. Its competing phases and elements may have used any of our builds. Put on one zero, their energies agreed within 0.13 meV per atom in nine of ten, but about one magnetic run in fifty ended in another state."}}, "run_times": {"relaxation_and_ground_state": ["The learned potential PET-MAD, first guess at the structure, which DFT may not use (16 atoms): 18 s on 4 vCPUs (Intel Xeon).", "r²SCAN+rVV10 single point, 2 runs (16 atoms): 5 s (30 k-points, spin-polarised) and 8 s (96 k-points) on 16 vCPUs (Intel Xeon).", "r²SCAN+rVV10 relaxation (16 atoms, 30 k-points, 5 steps): 9 s on 16 vCPUs (Intel Xeon).", "r²SCAN+rVV10 single point with band energies (16 atoms, 30 k-points, bands at 72 k-points): 14 s on 16 vCPUs (Intel Xeon).", "r²SCAN+rVV10 single point with band energies (16 atoms, 30 k-points, bands at 5 k-points): 12 s on 4 vCPUs (Intel Xeon).", "Together these used 12 vCPU-minutes."]}}